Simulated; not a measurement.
{"formula": "Sc3Fe", "space_group": "Pnma", "property": "electric field gradients and quadrupole couplings", "method": {"name": "r²SCAN", "program": "dft", "known_error": "In our tests on 74 crystals, none a known magnet or with a U, 83 quadrupole couplings lay typically 10% from the measured ones, but small ones can be far off, and in four salts with nearly degenerate d orbitals Fe's Mössbauer splittings were mostly 1.6 to 3 times too large."}, "notes": ["The gradients are for atoms at rest. Vzz is the tensor's principal value of largest size. A coupling is the size of eQVzz/h, for the isotope's tabulated quadrupole moment Q (Stone, IAEA, INDC(NDS)-0833, 2021). A site's number counts its element's sites in the structure's order.", "The gradients are those of the magnetic state, whose order, uneven filling of the orbitals or slight distortion can give a site a gradient or an asymmetry that the structure's symmetry forbids. Where it makes a site's atoms differ, the largest is given. An NQR line leaves out the hyperfine field of that order, which would split it.", "The remaining notes are on the crystal's structure and ground state.", "r²SCAN puts the magnetic metals Cr, Fe and Co too low in energy beside many of their compounds, so one that has been made can seem unstable, most of all where that element is among its competing phases.", "r²SCAN can give a metal moments that are too large, or that the real one lacks, and can choose the wrong order."], "caution": "Some of these results are doubtful; see the notes after them.", "values": {"sites": {"Sc1": {"Vzz_1e21_V_per_m2": -2.67, "asymmetry": 0.23, "Vzz_axis": "towards a neighbouring Fe", "isotope": "45Sc", "quadrupole_coupling_size_MHz": 14.2, "highest_NQR_line_MHz": 3.03}, "Sc2": {"Vzz_1e21_V_per_m2": -2.53, "asymmetry": 0.61, "Vzz_axis": "towards a neighbouring Fe", "isotope": "45Sc", "quadrupole_coupling_size_MHz": 13.5, "highest_NQR_line_MHz": 2.77}, "Fe": {"Vzz_1e21_V_per_m2": -3.14, "asymmetry": 0.98}}}, "structure": {"cell": {"a": 6.523, "b": 8.524, "c": 5.979}, "sites": [["Sc", "4c", 0.0312, 0.25, 0.1086], ["Sc", "8d", 0.1859, 0.0501, 0.6727], ["Fe", "4c", 0.4025, 0.25, 0.9588]], "relaxed_in": "r²SCAN", "starting_structure": "a calculated one from the Alexandria database"}, "ground_state": {"method": "r²SCAN", "program": "dft", "energy_above_hull_meV_per_atom": 111, "magnetic_order": "antiferromagnetic"}, "notes_on_the_results": {"notes": ["At Fe, a coarser mesh of k-points may change the gradient by up to a quarter, or by 0.04 × 10²¹ V/m² where it is small.", "Where the asymmetry is near 1, Vzz's sign and axis say little.", "The remaining notes are on the crystal's structure and ground state.", "Another structure of this formula, one built by analogy in space group Pnma too but with its atoms arranged differently, lies 15 meV per atom below the crystal."]}, "run_times": {"this_property": ["r²SCAN single point with electric field gradients, 2 runs (16 atoms, spin-polarised): 2.1 min (280 k-points) and 2.8 min (560 k-points) on 16 vCPUs (AMD EPYC)."]}}